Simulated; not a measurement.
{"formula": "AgPt(SO4)2", "space_group": "C2/m", "property": "dielectric response", "method": {"name": "r²SCAN finite displacements for the vibrations and the Born charges, by forces and Berry phases, and HSE06 perturbation theory for the electronic permittivity, at 0 K, in its magnetic order", "program": "dft", "known_error": "In our tests of this method on magnetic insulators in which HSE06 gave a value, most of them with a U, the electronic permittivity was typically 5% from the measured one (12 crystals, whose mean errors reached 10%), and the static one typically 7% (15, many measured at room temperature, whose mean errors reached 21%), but no tested crystal had a moment on a 4d or 5d metal."}, "notes": ["Perturbation theory here doesn't take r²SCAN with spin, so the electronic permittivity is HSE06's, on the same structure.", "The indices and the reflectance, at normal incidence, hold well below the gap and above the vibrations, and the polarisability is by Clausius and Mossotti's relation. A single permittivity is a mean over directions, and the single index and the reflectance follow from the mean electronic permittivity. The principal indices are listed lowest first, and the birefringence is their spread.", "Tensors have x along a and y in the plane of a and b, and a Born tensor is that of the atom at its site's listed position, with a row for each direction of the field. An element's sites are numbered in the structure's order.", "The listed frequencies are harmonic, at Γ and transverse, with each degenerate set given once. Stability away from Γ wasn't calculated.", "The values leave out spin–orbit coupling.", "The remaining notes are on the crystal's structure and ground state.", "The magnetic orders were compared without spin–orbit coupling, which is strong on Pt, and can change which is lowest.", "r²SCAN can choose the wrong magnetic order, or give one to a crystal that really has none."], "caution": "Some of these results are doubtful; see the notes after them.", "structure": {"cell": {"a": 8.401, "b": 5.118, "c": 7.344, "beta": 92.7}, "sites": [["Ag", "2a", 0, 0, 0], ["Pt", "2c", 0, 0, 0.5], ["S", "4i", 0.3643, 0, 0.2839], ["O", "4i", 0.2816, 0, 0.1075], ["O", "4i", 0.2702, 0, 0.4447], ["O", "8j", 0.0253, 0.2611, 0.7091]], "relaxed_in": "r²SCAN", "starting_structure": "a calculated one, made by putting other elements into a structure from the Materials Project or the Crystallography Open Database and relaxing it with the learned potential PET-OMat"}, "values": {"static_permittivity": 7.61, "electronic_permittivity": 3.46, "ionic_permittivity": 4.15, "refractive_index": 1.86, "principal_refractive_indices": [1.795, 1.892, 1.893], "birefringence": 0.098, "reflectance_below_the_gap": 0.09, "electronic_polarisability_Å3_per_formula_unit": 17.0, "static_permittivity_tensor": [[6.71, 0, 0.04], [0, 11.1, 0], [0.04, 0, 5.07]], "electronic_permittivity_tensor": [[3.47, 0, 0.17], [0, 3.58, 0], [0.17, 0, 3.33]], "born_charges_e": [{"site": "Ag", "mean": 1.44, "tensor": [[1.33, 0, -0.07], [0, 1.14, 0], [0.09, 0, 1.84]]}, {"site": "Pt", "mean": 2.91, "tensor": [[2.98, 0, 0.39], [0, 3.49, 0], [-0.23, 0, 2.26]]}, {"site": "S", "mean": 4.22, "tensor": [[4.08, 0, -1.21], [0, 5.47, 0], [0.77, 0, 3.1]]}, {"site": "O1", "mean": -1.42, "tensor": [[-1.32, 0, -0.32], [0, -1.22, 0], [-0.67, 0, -1.73]]}, {"site": "O2", "mean": -1.5, "tensor": [[-2.3, 0, 1.49], [0, -0.96, 0], [0.49, 0, -1.25]]}, {"site": "O3", "mean": -1.73, "tensor": [[-1.31, -1.12, -0.06], [-1.09, -2.8, -0.53], [-0.26, -0.71, -1.08]]}], "infrared_active_frequencies_cm-1": [46, 67, 112, 120, 148, 188, 210, 275, 339, 410, 528, 560, 584, 681, 846, 889, 1091, 1240], "permittivity_that_each_adds": [1.23, 0.13, 0.46, 0.12, 0.17, 0.09, 0.35, 0.38, 0.04, 0.03, 0.08, 0.04, 0.03, 0.05, 0.57, 0.14, 0.16, 0.09], "other_optical_frequencies_cm-1": [68, 88, 159, 202, 285, 293, 394, 507, 565, 568, 661, 884, 921, 1118, 1298], "highest_polar_longitudinal_frequency_cm-1": 1294}, "ground_state": {"method": "r²SCAN", "program": "dft", "energy_above_hull_meV_per_atom": 22, "magnetic_order": "antiferromagnetic"}, "notes_on_the_results": {"notes": ["Of the 4.15 that the ions add to the mean permittivity, 1.23 comes from the vibration at 46 cm⁻¹ (kinetic energy 77% Ag and 12% Pt), 0.57 from that at 846 cm⁻¹ (61% O and 39% S) and 0.46 from that at 112 cm⁻¹ (59% Ag and 30% O). The polar vibrations' mean frequency, weighted by what each adds and taken over inverse squares, is 78 cm⁻¹.", "The lowest optical vibration's kinetic energy is 77% Ag and 12% Pt, and the highest one's 55% O and 45% S.", "Where the gap without exact exchange is narrow or closed, as it is here, HSE06's electronic permittivity can be far off.", "The structure's symmetry forbids piezoelectricity.", "For comparison, the crystal was relaxed again and calculated wholly in PBEsol, with a U of 2.5 eV on Pt. Its volume there is 0.3% larger. Its gap on the k-mesh is then 0.90 eV. That gives a mean electronic permittivity of 5.25 and a static one of 9.99, with the lowest vibration at 36 cm⁻¹. That relaxation, and any run in PBEsol with phonons or Berry phases, count in this record's times, but not in its values.", "The remaining notes are on the crystal's structure and ground state.", "Without a U, the gap in r²SCAN of a compound with moments on an open d shell can be several times too narrow."]}, "run_times": {"this_property": ["r²SCAN finite-difference Γ-point phonons with their ground state (24 atoms, 80 k-points, spin-polarised): 13 min on 16 vCPUs (AMD EPYC).", "r²SCAN single point with Berry-phase polarisation, 23 runs (24 atoms, 320 k-points, spin-polarised): 35 s to 1.8 min each on 16 vCPUs (AMD EPYC), summing to 31 min.", "HSE06 single point (24 atoms, 24 k-points, spin-polarised): 52 s on 16 vCPUs (AMD EPYC).", "HSE06 DFPT permittivity and Born charges with their ground state (24 atoms, 24 k-points, further k-points of its own for the field's response, spin-polarised): 5.7 min on 32 vCPUs (AMD EPYC).", "PBEsol+U single point, 4 runs (24 atoms, spin-polarised): from 13 s (24 k-points, light settings) to 21 s (36 k-points) on 4 vCPUs (AMD EPYC), summing to 69 s.", "PBEsol+U single point, 2 runs (24 atoms, spin-polarised): 15 s (120 k-points) and 24 s (192 k-points) on 16 vCPUs (AMD EPYC).", "PBEsol+U search for the lowest filling of the orbitals, 2 runs (24 atoms, 9 k-points, spin-polarised, light settings): 6 s each on 4 vCPUs (AMD EPYC).", "PBEsol+U relaxation, 2 runs (24 atoms, spin-polarised): 13 s (60 k-points, 2 steps) and 21 s (36 k-points, 9 steps) on 16 vCPUs (AMD EPYC).", "PBEsol+U single point with band energies, 3 runs (24 atoms, 120 k-points, spin-polarised): from 18 s (bands at 26 k-points) to 34 s (bands at 114 k-points) on 16 vCPUs (AMD EPYC), summing to 72 s.", "PBEsol+U DFPT Γ-point phonons, permittivity and Born charges with their ground state (24 atoms, 72 k-points, further k-points of its own for the field's response, spin-polarised): 4.4 min on 16 vCPUs (AMD EPYC).", "Together these used 17 vCPU-hours."]}}